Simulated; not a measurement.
{"material": "amorphous SiO₂/largely crystalline HfO₂ with an oxide layer of Mg, at 10.9×10¹⁴ cations/cm²", "family": "thinner and thicker dipole layers between amorphous silica and largely crystalline hafnia", "design": {"dopant": "Mg", "codopant": null, "share": 50, "cations": 12}, "added_cations_1e14_per_cm2": {"Mg": 10.88}, "method": "Learned potentials made this structure. NEP89 quenched the two films, and PET-MAD relaxed them, and then, with every mass set to 25 u, melted the middle of the stack at 5000 K, held it at 3200 K for 4.5 ps, cooled it to 1400 K in 9 ps and then to 100 K, and relaxed it. r²SCAN at 500 eV (PAW, Γ point, dipole correction) then relaxed it for up to 12 steps, towards 0.12 eV/Å. Atoms tagged 0 stayed where the potentials put them, and those tagged 2 moved as one body. The undoped stacks' and crystalline oxides' values were calculated beforehand in the DFT code, with the same PAW files. A threshold shift is the vacuum step of a blank, which is the same stack with a layer of HfO₂, less this stack's. The blank's layer has as many cations as this one. What HSE06 adds to the blank is taken from a blank with eight. No cell was tested for whether bonds still join the silica to the hafnia.", "check_against_measurements": "At this dose the method failed its check. With La, Al and Y, mean shifts from the blank were 0.37 V off, where predicting no shift gives 0.29, though the three came out in the measured order. From the stack with no layer, which wasn't the check's zero, they were 0.20 V off. The measured values were interpolated or scaled from other doses, and the other elements and quantities are unchecked at this one. Measured with Mg alone, in other stacks: −0.2 V (Ritzenthaler et al., ICICDT 2015) and −0.5 V (Sato et al., VLSI Symposium 2008), both at unknown doses.", "limits": "There is no silicon channel, gate metal or fixed charge, and the layer was put at the interface by hand. The potentials have no explicit long-range electrostatics. PET-MAD's energies favour large dipoles more than r²SCAN's do, so it probably exaggerates differences between layers. The slab's free faces can set its gap. The melt's height is fixed by an assumed volume for each oxide, which the added thickness mostly repeats.", "note": "This is one small glass. Its step scatters from glass to glass by 0.6 to 1.2 V, depending on the layer, so only the mean of many is a prediction. A state's shares are as the DFT code divides it among the atoms, and another division would give other shares.", "zero_of_the_shifts": "The blank only adds HfO₂ to HfO₂, which should shift nothing, yet its vacuum step lies 0.41 ± 0.05 V from that of the stack with no layer, for an unknown cause. So the zero of these shifts is unsure by about that much, and those from the blank were mostly more negative than the measured ones.", "threshold_shift_of_all_cells_V": {"mean": -0.498, "standard_error": 0.091, "cells": 128, "mean_from_the_stack_with_no_layer": -0.088}, "r2SCAN": {"vacuum_step_hafnia_less_silica_eV": -1.91, "slab_gap_eV": 3.246, "highest_filled_state_shares": {"O": 0.95, "Si": 0.04, "Hf": 0.0, "Mg": 0.01}, "lowest_empty_state_shares": {"O": 0.41, "Si": 0.0, "Hf": 0.59, "Mg": 0.0}, "threshold_shift_V": 0.346, "largest_force_left_eV_per_angstrom": 0.093, "dopants": {"Mg": {"effective_coordination_number": 4.05, "oxygen_bond_angstrom": 1.994, "share_of_its_oxygens_on_Si": 0.63, "share_of_its_oxygens_on_Hf": 0.43}}, "Si_O_Si_bridges": 39, "oxygens_on_one_Si": 18, "O_O_bonds": 0}, "structure_from_the_learned_potentials": {"cell_angstrom": [10.5, 10.5, 29.0], "elements": "O O O O O O Si O O O O O Si Si O O Si O O Si O O Si Si O O O Si O Si Si O O O O O Si O O O Si O O Si Si Si O Si Si Si Si Si O O Si Si O O O O O Si O O Si O O O O O O O Hf O Hf Hf O Hf Hf Hf O Hf O O O O O O O Hf Hf O Hf Hf O O O O Hf O O O Hf O O O O Hf O O O O O Hf O O O Hf Hf Hf O Hf O O O Hf Hf O O O O O O O O O O Hf Hf O O O Hf O O O O Mg O Mg O Mg O O Mg Mg O Mg Mg Mg O O Mg Mg Mg O Mg O", "tags": "110111010000111101000011111101010110011010100010111110011111100110000001211121212222122121212111212211212112111221112111122221221122122221211122111111111111111111111111", "positions_angstrom": [[1.764, 1.913, 13.095], [1.743, 1.255, 15.79], [5.738, 10.232, 6.415], [4.968, 6.555, 13.65], [2.588, 5.472, 13.479], [4.334, 2.275, 10.486], [6.43, 6.566, 7.643], [9.693, 6.869, 11.449], [1.25, 0.537, 7.528], [0.655, 1.933, 5.408], [3.642, 8.702, 6.853], [6.142, 5.999, 9.165], [5.837, 3.012, 13.247], [5.086, 6.811, 10.126], [10.042, 1.294, 9.196], [7.04, 10.468, 11.131], [0.728, 7.141, 8.044], [2.128, 1.495, 9.692], [9.621, 7.134, 5.497], [8.644, 1.46, 8.382], [10.139, 5.967, 7.801], [3.02, 0.403, 5.735], [4.067, 5.532, 12.775], [1.162, 1.023, 14.278], [7.227, 6.513, 12.41], [9.271, 2.284, 11.691], [10.141, 9.434, 11.0], [2.265, 4.743, 14.951], [0.461, 9.756, 5.302], [6.285, 7.483, 13.374], [0.999, 1.764, 8.564], [4.252, 5.975, 11.235], [2.16, 6.698, 7.392], [0.938, 7.443, 9.632], [8.432, 4.666, 10.832], [4.944, 6.432, 6.929], [1.363, 0.512, 5.911], [7.827, 2.434, 9.443], [0.196, 7.663, 14.647], [7.773, 0.113, 8.156], [3.771, 0.99, 9.781], [8.379, 9.39, 5.986], [7.505, 0.772, 14.201], [7.14, 9.61, 7.043], [4.124, 10.233, 6.792], [3.674, 7.267, 7.564], [5.811, 9.037, 13.006], [10.28, 2.947, 6.392], [0.293, 8.01, 11.035], [8.652, 5.8, 11.968], [1.424, 8.374, 13.808], [8.055, 3.074, 10.945], [3.442, 3.799, 15.355], [0.056, 8.493, 7.448], [9.87, 8.713, 5.996], [5.75, 9.604, 11.328], [2.774, 8.359, 14.633], [1.439, 7.971, 12.243], [4.975, 1.644, 13.433], [9.186, 5.052, 13.342], [0.859, 9.948, 14.062], [9.252, 5.818, 6.445], [8.962, 2.128, 6.93], [5.847, 8.082, 10.739], [8.696, 1.099, 15.149], [9.746, 4.379, 5.801], [3.961, 7.389, 9.159], [6.796, 8.162, 7.706], [7.65, 5.815, 6.85], [4.055, 0.388, 8.286], [0.745, 3.134, 7.708], [4.296, 10.238, 10.828], [5.27, 6.626, 22.168], [8.793, 1.624, 19.995], [5.321, 0.132, 17.749], [8.802, 5.591, 18.128], [5.269, 2.742, 23.641], [7.064, 8.258, 19.574], [3.519, 4.038, 23.271], [1.782, 0.377, 18.404], [1.77, 2.742, 23.643], [7.021, 9.289, 23.268], [0.02, 0.259, 21.882], [7.019, 2.788, 21.686], [7.204, 9.51, 17.888], [5.272, 7.994, 23.639], [5.269, 10.434, 23.693], [5.293, 4.196, 19.953], [3.518, 2.787, 21.686], [1.795, 5.573, 18.211], [3.52, 9.288, 23.268], [8.864, 9.425, 19.718], [7.017, 4.038, 23.271], [0.005, 3.037, 19.57], [1.802, 9.428, 19.849], [1.738, 4.144, 19.747], [3.52, 0.26, 21.879], [3.419, 1.65, 18.045], [8.768, 6.624, 22.169], [0.023, 8.039, 21.682], [0.221, 9.538, 17.868], [7.018, 1.478, 18.121], [0.02, 9.286, 23.27], [1.758, 1.624, 20.035], [3.521, 5.511, 21.882], [10.489, 6.838, 18.055], [5.278, 9.38, 19.535], [1.769, 6.624, 22.166], [0.064, 1.632, 18.045], [0.12, 4.283, 17.824], [8.721, 4.119, 19.56], [8.77, 7.993, 23.64], [8.769, 10.435, 23.698], [6.94, 2.913, 19.576], [9.028, 10.326, 16.125], [0.76, 4.038, 14.76], [0.021, 2.786, 21.689], [8.797, 0.359, 18.274], [0.065, 8.221, 19.546], [3.552, 2.991, 19.602], [5.293, 6.893, 20.035], [5.271, 1.375, 22.168], [3.521, 8.037, 21.684], [1.769, 5.184, 23.694], [5.269, 5.184, 23.695], [5.259, 5.548, 18.482], [1.77, 1.374, 22.17], [8.771, 2.743, 23.644], [5.332, 9.299, 16.124], [5.233, 1.684, 20.02], [8.766, 5.184, 23.697], [7.018, 5.51, 21.881], [1.835, 6.875, 19.9], [7.023, 8.039, 21.683], [1.769, 7.992, 23.638], [7.022, 0.262, 21.881], [1.771, 10.433, 23.696], [3.546, 8.305, 19.539], [0.019, 4.038, 23.273], [3.709, 7.002, 17.918], [3.583, 4.452, 18.09], [8.736, 6.89, 19.96], [8.772, 1.375, 22.172], [0.017, 5.51, 21.883], [6.529, 3.713, 14.543], [10.088, 1.601, 14.361], [3.32, 9.607, 17.797], [3.515, 2.115, 16.102], [8.777, 5.526, 16.158], [8.926, 0.318, 11.251], [4.552, 3.987, 12.791], [3.509, 2.27, 12.231], [5.302, 1.4, 16.167], [6.798, 3.018, 11.955], [7.594, 5.348, 14.636], [3.645, 8.265, 16.285], [8.603, 2.372, 16.163], [10.325, 5.826, 15.025], [10.33, 3.204, 13.097], [0.03, 2.898, 16.344], [6.72, 4.222, 17.823], [1.844, 5.818, 16.12], [6.692, 2.82, 16.338], [10.479, 9.078, 15.953], [6.931, 8.233, 16.424], [6.963, 6.879, 17.971], [5.699, 0.144, 14.498], [7.118, 7.363, 14.753]]}, "structure_after_r2SCAN": {"cell_angstrom": [10.5, 10.5, 29.0], "elements": "O O O O O O Si O O O O O Si Si O O Si O O Si O O Si Si O O O Si O Si Si O O O O O Si O O O Si O O Si Si Si O Si Si Si Si Si O O Si Si O O O O O Si O O Si O O O O O O O Hf O Hf Hf O Hf Hf Hf O Hf O O O O O O O Hf Hf O Hf Hf O O O O Hf O O O Hf O O O O Hf O O O O O Hf O O O Hf Hf Hf O Hf O O O Hf Hf O O O O O O O O O O Hf Hf O O O Hf O O O O Mg O Mg O Mg O O Mg Mg O Mg Mg Mg O O Mg Mg Mg O Mg O", "tags": "110111010000111101000011111101010110011010100010111110011111100110000001211121212222122121212111212211212112111221112111122221221122122221211122111111111111111111111111", "positions_angstrom": [[2.045, 1.926, 12.94], [2.001, 1.297, 15.631], [5.738, 10.232, 6.415], [5.273, 6.53, 13.704], [2.812, 5.529, 13.416], [4.412, 2.357, 10.335], [6.43, 6.566, 7.643], [9.892, 6.946, 11.491], [1.25, 0.537, 7.528], [0.655, 1.933, 5.408], [3.642, 8.702, 6.853], [6.142, 5.999, 9.165], [6.05, 3.081, 13.184], [5.158, 6.915, 10.087], [10.045, 1.256, 9.19], [7.158, 10.565, 11.071], [0.728, 7.141, 8.044], [2.149, 1.52, 9.677], [9.621, 7.134, 5.497], [8.644, 1.46, 8.382], [10.139, 5.967, 7.801], [3.02, 0.403, 5.735], [4.308, 5.6, 12.779], [1.45, 1.029, 14.11], [7.372, 6.563, 12.208], [9.442, 2.373, 11.581], [10.305, 9.509, 11.076], [2.495, 4.726, 14.833], [0.461, 9.756, 5.302], [6.531, 7.506, 13.27], [0.999, 1.764, 8.564], [4.407, 6.157, 11.291], [2.16, 6.698, 7.392], [0.997, 7.489, 9.599], [8.632, 4.746, 10.693], [4.944, 6.432, 6.929], [1.363, 0.512, 5.911], [7.884, 2.5, 9.401], [0.546, 7.656, 14.518], [7.773, 0.113, 8.156], [3.797, 1.038, 9.745], [8.379, 9.39, 5.986], [7.793, 0.774, 14.008], [7.14, 9.61, 7.043], [4.124, 10.233, 6.792], [3.674, 7.267, 7.564], [5.992, 9.032, 12.89], [10.28, 2.947, 6.392], [0.46, 8.087, 11.019], [8.824, 5.852, 11.86], [1.765, 8.368, 13.672], [8.224, 3.167, 10.857], [3.67, 3.773, 15.206], [0.056, 8.493, 7.448], [9.87, 8.713, 5.996], [5.872, 9.688, 11.24], [3.138, 8.335, 14.448], [1.716, 8.017, 12.103], [5.209, 1.702, 13.359], [9.346, 5.071, 13.223], [1.218, 9.938, 13.977], [9.252, 5.818, 6.445], [8.962, 2.128, 6.93], [5.962, 8.221, 10.545], [8.988, 1.105, 14.952], [9.746, 4.379, 5.801], [3.961, 7.389, 9.159], [6.796, 8.162, 7.706], [7.65, 5.815, 6.85], [4.055, 0.388, 8.286], [0.745, 3.134, 7.708], [4.391, 10.344, 10.843], [5.606, 6.549, 21.971], [9.13, 1.546, 19.816], [5.659, 0.098, 17.592], [9.125, 5.534, 17.975], [5.606, 2.665, 23.444], [7.394, 8.198, 19.39], [3.856, 3.961, 23.074], [2.106, 0.32, 18.212], [2.106, 2.666, 23.447], [7.358, 9.212, 23.072], [0.356, 0.182, 21.686], [7.356, 2.711, 21.49], [7.541, 9.478, 17.738], [5.609, 7.917, 23.442], [5.606, 10.357, 23.496], [5.625, 4.125, 19.765], [3.854, 2.71, 21.49], [2.108, 5.509, 18.057], [3.856, 9.211, 23.072], [9.203, 9.352, 19.554], [7.354, 3.961, 23.074], [0.33, 2.967, 19.388], [2.127, 9.368, 19.653], [2.061, 4.071, 19.577], [3.856, 0.183, 21.683], [3.72, 1.611, 17.85], [9.104, 6.547, 21.972], [0.36, 7.962, 21.486], [0.527, 9.489, 17.677], [7.381, 1.456, 17.917], [0.357, 9.209, 23.073], [2.083, 1.55, 19.846], [3.858, 5.434, 21.685], [10.813, 6.775, 17.912], [5.606, 9.308, 19.346], [2.106, 6.547, 21.97], [0.379, 1.582, 17.856], [0.434, 4.226, 17.662], [9.05, 4.044, 19.397], [9.107, 7.916, 23.443], [9.106, 10.358, 23.501], [7.275, 2.863, 19.388], [9.32, 10.353, 15.955], [0.991, 4.042, 14.599], [0.357, 2.709, 21.492], [9.133, 0.293, 18.112], [0.398, 8.169, 19.362], [3.877, 2.932, 19.408], [5.621, 6.822, 19.854], [5.608, 1.298, 21.972], [3.858, 7.96, 21.488], [2.106, 5.107, 23.498], [5.606, 5.107, 23.499], [5.583, 5.495, 18.304], [2.106, 1.297, 21.974], [9.108, 2.666, 23.447], [5.684, 9.276, 15.966], [5.568, 1.598, 19.803], [9.103, 5.107, 23.5], [7.355, 5.433, 21.685], [2.185, 6.814, 19.722], [7.36, 7.962, 21.487], [2.106, 7.916, 23.441], [7.359, 0.185, 21.684], [2.107, 10.357, 23.5], [3.874, 8.248, 19.34], [0.355, 3.961, 23.076], [4.06, 6.955, 17.724], [3.907, 4.402, 17.927], [9.048, 6.815, 19.779], [9.108, 1.299, 21.975], [0.354, 5.434, 21.686], [6.742, 3.75, 14.486], [10.37, 1.552, 14.131], [3.652, 9.564, 17.61], [3.828, 2.073, 15.897], [9.063, 5.559, 16.018], [9.061, 0.392, 11.212], [4.779, 4.054, 12.705], [3.765, 2.336, 12.133], [5.621, 1.371, 16.021], [6.995, 3.136, 11.893], [7.831, 5.359, 14.548], [4.017, 8.213, 16.093], [8.926, 2.409, 15.921], [10.568, 5.842, 14.845], [10.542, 3.229, 12.956], [0.358, 2.854, 16.179], [7.073, 4.191, 17.665], [2.109, 5.789, 16.006], [7.021, 2.782, 16.203], [10.781, 9.123, 15.743], [7.289, 8.222, 16.26], [7.277, 6.848, 17.788], [5.994, 0.149, 14.341], [7.477, 7.405, 14.572]]}, "run_times": ["melt and quench of 2 cells with the learned potential PET-MAD, 64 runs (168 atoms): 2,048 to 5,435 s each on 4 vCPUs (AMD EPYC, Intel Xeon).", "r²SCAN relaxation, 128 runs (168 atoms): 111 to 1,016 s each on 16 vCPUs (AMD EPYC, Intel Xeon).", "HSE06 single point, 4 runs (168 atoms): 385 to 671 s each on 16 vCPUs (AMD EPYC, Intel Xeon)."]}